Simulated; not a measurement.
{"formula": "FePd4ZnGa2", "space_group": "P4/mmm", "property": "plasma frequency and Fermi velocity", "method": {"name": "r²SCAN", "program": "The DFT code and BoltzTraP2 26.3.1", "known_error": "In our tests on 28 metals, its plasma frequencies missed the measured ones by 13% in the median and were mostly too high, most of all in the magnets Fe and FeSn, at 1.7 and 2.6 times the measured."}, "notes": ["BoltzTraP2 interpolated the bands from 594 irreducible k-points. The sums over the Fermi surface are at 300 K, without spin–orbit coupling. The plasma frequency is Drude's, unscreened. All electrons are taken to have one mean free path λ, which isn't calculated. Correlations that make electrons heavier are left out.", "These are the figures of the magnetic order that is given, and can change much with that order.", "The remaining notes are on the crystal's structure and ground state.", "r²SCAN puts the magnetic metals Cr, Fe and Co too low in energy beside many of their compounds, so one that has been made can seem unstable, most of all where that element is among its competing phases.", "r²SCAN can give a metal moments that are too large, or that the real one lacks, and can choose the wrong order."], "structure": {"cell": {"a": 4.461, "c": 5.693}, "sites": [["Fe", "1a", 0, 0, 0], ["Pd", "4i", 0, 0.5, 0.2481], ["Zn", "1d", 0.5, 0.5, 0.5], ["Ga", "1b", 0, 0, 0.5], ["Ga", "1c", 0.5, 0.5, 0]], "relaxed_in": "r²SCAN", "starting_structure": "a calculated one from the Open Quantum Materials Database"}, "values": {"plasma_frequency_eV": 4.84, "rms_fermi_velocity_1e5_m_per_s": 5.7, "resistivity_times_mean_free_path_1e-16_ohm_m2": 13.2, "lowest_plasma_frequency_eV": 3.21, "highest_plasma_frequency_eV": 5.48, "resistivity_times_mean_free_path_along_best_axis_1e-16_ohm_m2": 10.9, "resistivity_times_mean_free_path_along_worst_axis_1e-16_ohm_m2": 22.8}, "ground_state": {"method": "r²SCAN", "program": "dft", "energy_above_hull_meV_per_atom": 71, "magnetic_order": "antiferromagnetic"}, "notes_on_the_results": {"notes": ["The plasma frequency is 5.48 eV in the ab plane and 3.21 along c, with a root mean square of 4.84. On their own k-mesh, these sums have 0.39 states per eV and atom at the Fermi level.", "The resistivity times λ is 10.9 × 10⁻¹⁶ Ω m² in the ab plane and 22.8 along c, with a harmonic mean of 13.2."]}, "run_times": {"this_property": ["r²SCAN single point with band energies, 8 runs (16 atoms, 384 k-points, spin-polarised): from 18 s (bands at 45 k-points) to 2.2 min (bands at 320 k-points) on 16 vCPUs, summing to 9.0 min.", "BoltzTraP2, band interpolation and Boltzmann transport, 4 runs (16 atoms, 24 bands): from 6 s (45 irreducible k-points) to 17 s (594 irreducible k-points) on 4 vCPUs (AMD EPYC), summing to 43 s.", "Together these used 2.4 vCPU-hours."]}}